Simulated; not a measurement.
{"formula": "RbKZnPb", "space_group": "Amm2", "property": "refractive index and optical absorption", "method": {"name": "r²SCAN by independent particles, moved to HSE06's gap, without excitons, local fields, phonons or spin–orbit coupling", "program": "dft", "known_error": "In our tests on 54 crystals with direct gaps over 1.2 eV, it missed the refractive index measured below the gap by 3% on average, while Abbe numbers were about a quarter too high, and absorption near the edge was often only half the measured."}, "notes": ["If p, d or f levels of Pb form a band edge, spin–orbit coupling mixes them, which can brighten a weak or forbidden transition, though not one that parity forbids, and can shrink the spread between polarisations.", "The remaining notes are on the crystal's structure and ground state.", "Without spin–orbit coupling, the gap in r²SCAN of a compound of Pb, Bi or Po can be far wider than the real one, as it is in PbTe and Bi₂Te₃."], "caution": "Some of these results are doubtful; see the notes after them.", "values": {"refractive_index_at_long_wavelengths": 3.42, "electronic_permittivity": 11.7, "refractive_index_at_589_nm": 4.05, "refractive_index_at_589_nm_by_polarisation": {"along a": 4.59, "along b": 2.3, "along c": 4.77}, "birefringence_at_long_wavelengths": 0.722, "birefringence_at_589_nm": 2.474, "abbe_number": null, "onset_of_direct_absorption_at_1_per_μm_eV": 0.8, "onset_above_band_gap_eV": 0.38, "onset_of_direct_absorption_at_10_per_μm_eV": 1.5, "direct_absorption_at_589_nm_per_μm": 66, "efficiency_of_an_ideal_solar_cell_0.5_μm_thick_by_direct_absorption_percent": 8.5}, "structure": {"cell": {"a": 6.618, "b": 11.256, "c": 8.296}, "sites": [["Rb", "4d", 0, 0.1691, 0], ["K", "4e", 0.5, 0.1681, 0.3094], ["Zn", "4c", 0.249, 0, 0.6515], ["Pb", "2a", 0, 0, 0.4007], ["Pb", "2b", 0.5, 0, 0.9014]], "relaxed_in": "r²SCAN", "starting_structure": "a calculated one from the Open Quantum Materials Database"}, "ground_state": {"method": "r²SCAN", "program": "dft", "energy_above_hull_meV_per_atom": 11, "magnetic_order": "none"}, "notes_on_the_results": {"notes": ["Every transition is moved up by 0.04 eV, which makes the least direct gap 0.69 eV, as in HSE06. The band gap in HSE06 is 0.42 eV, and without phonons nothing is absorbed between the two.", "The transition across r²SCAN's least direct gap, at Γ, is weak: its Kane energy 2|p|²/m is 0.12 eV, as a mean over polarisations (0.00 along a, 0.35 along b and 0.00 along c). The first transition at that point whose mean Kane energy is 1 eV or more lies 0.42 eV higher.", "Some polarisation reaches 1 per μm at 0.74 eV, and at 1.12 eV all of them do, a spread of 0.38 eV. By axis, it is first reached at 1.12 eV along a, 0.74 eV along b and 1.01 eV along c.", "Up to 8 eV, the mean ε₂, smoothed by 0.1 eV, has peaks of 25 at 2.1 eV and 5.3 at 4.9 eV.", "Light of 589 nm lies above the direct gap, so the index there is the real part of a complex one, which we haven't tested and which can change fast with the wavelength. The mean index doesn't rise from 656 nm to 486, where it is 4.65 and 1.80, so it has no Abbe number.", "Sunlight (AM1.5G) offers 66.8 mA/cm² above the band gap of 0.42 eV, of which a film 500 nm thick on a mirror, with no reflection at its front, absorbs 54.7 by direct transitions. With only the radiative loss of a perfect absorber with that gap, a film's efficiency would be 8.5%.", "Spin–orbit coupling, which is left out, widens the least direct gap by 0.08 eV, and may move the onsets by as much.", "The onsets share the error of HSE06's gap. In our tests on 27 semiconductors to which it gave under 1 eV, HSE06 missed the measured gap by 0.2 eV on average."]}, "run_times": {"this_property": ["HSE06 single point with band energies (8 atoms, 60 k-points, bands at 5 k-points): 32 s on 16 vCPUs (AMD EPYC).", "r²SCAN single point with independent-particle optics (8 atoms, 128 k-points, 64-point k-mesh for the optics, 97 bands, k·p interpolation between the k-points): 48 s on 4 vCPUs (AMD EPYC).", "r²SCAN single point with independent-particle optics (8 atoms, 128 k-points, 1 k-point for the optics, 15 empty bands): 25 s on 4 vCPUs (AMD EPYC).", "Together these used 13 vCPU-minutes."]}}